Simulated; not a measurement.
{"formula": "YScCF2", "space_group": "P3m1", "property": "electric field gradients and quadrupole couplings", "method": {"name": "r²SCAN", "program": "dft", "known_error": "In our tests on 74 crystals, 83 quadrupole couplings of various elements lay typically 10% from the measured ones, and within 25% four times in five, though small ones can be far off."}, "notes": ["The gradients are for atoms at rest. Vzz is the tensor's principal value of largest size. A coupling is the size of eQVzz/h, for the isotope's tabulated quadrupole moment Q (Stone, IAEA, INDC(NDS)-0833, 2021). A site's number counts its element's sites in the structure's order.", "The remaining notes are on the crystal's structure and ground state.", "The gap in r²SCAN is typically 20 to 30% too narrow, by our tests."], "values": {"sites": {"Y": {"Vzz_1e21_V_per_m2": 3.08, "asymmetry": 0.0}, "Sc": {"Vzz_1e21_V_per_m2": 1.68, "asymmetry": 0.0, "Vzz_axis": "along c (towards a neighbouring F)", "isotope": "45Sc", "quadrupole_coupling_size_MHz": 8.96, "highest_NQR_line_MHz": 1.92}, "C": {"Vzz_1e21_V_per_m2": -0.125, "asymmetry": 0.0}, "F1": {"Vzz_1e21_V_per_m2": -0.88, "asymmetry": 0.0}, "F2": {"Vzz_1e21_V_per_m2": 0.8, "asymmetry": 0.0}}}, "structure": {"cell": {"a": 3.522, "c": 6.194}, "sites": [["Y", "1a", 0, 0, 0], ["Sc", "1b", "1/3", "2/3", 0.4204], ["C", "1c", "2/3", "1/3", 0.2208], ["F", "1a", 0, 0, 0.5801], ["F", "1b", "1/3", "2/3", 0.8148]], "relaxed_in": "r²SCAN", "starting_structure": "a calculated one from the Open Quantum Materials Database"}, "ground_state": {"method": "r²SCAN", "program": "dft", "energy_above_hull_meV_per_atom": 61, "magnetic_order": "none"}, "run_times": {"this_property": ["r²SCAN single point with electric field gradients (5 atoms, 648 k-points): 6 s on 4 vCPUs (AMD EPYC)."]}}